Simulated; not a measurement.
{"fragment": "N2O", "formula": "N2O", "covered_by": "hfac*, 2 in the cell, or 1.3 a nm²", "abbreviations": {"hfac": "hexafluoroacetylacetonate, C5HO2F6"}, "face": "Ru(0001)", "about": "Part of a network of reactions for the thermal atomic layer deposition of Ru on itself. The slab was cut from the crystal at rev-vdW-DF2's lattice (a = 2.711, c = 4.276 Å), and is 6.4 Å thick, with its lowest 50% of atoms held. In rev-vdW-DF2's tests of this slab with Cl, CO and an adatom, a finer k-mesh than the energies' moved an energy of adsorption by up to 0.01 eV (0.5%), a wider cell (where the site was the same) by 0.01 eV (0.6%), and more held layers by 0.07 eV (3.3%), where the percentages are of those energies' mean size.", "method": "Plane-wave PAW DFT in our DFT code. rev-vdW-DF2 made the structures and vibrations, from starts that learned potentials proposed, and r²SCAN+rVV10, optB88-vdW and RPBE are single points on those structures. optB88-vdW is close kin to rev-vdW-DF2, so their agreement shows little. RPBE has no dispersion, so it binds large fragments too weakly, to the slab and to each other. A star marks what is adsorbed. Energies are electronic, with no zero-point energy unless they say so. PET-MAD ran with D3 dispersion. The slab is Ru100, with its lowest 50 atoms held, in a cell of 1.59 nm² by 25 Å, with a dipole correction. Its k-mesh is 2×2 shifted for structures and 3×3 shifted for energies, which are extrapolated from a Gaussian smearing of 0.2 eV. Each energy had a search for lower electronic states. rev-vdW-DF2's also tested for a magnet, and the other methods have spin only where it found one. In a bond or a structure the slab's atoms are marked (s) and the layer's (l), and z is from the slab's highest atom under the layer alone. Atoms count as bonded within 1.22 times the sum of their covalent radii plus 0.1 Å, and hollows of different stacking aren't told apart. Wavenumbers are with the slab held still, so by the reduced mass the stretch of a bond to one of its atoms is too low, by up to about half where that atom is much the lighter. The layer is held still too, so the stretch of a heavy atom's bond to one of its light atoms can be several times too low. The layer's copies are spectators, and whatever the equation names is added to them. Every structure has that same count, which stay whole on the slab but are arranged anew, and its energy is taken against the layer alone, as its own search arranged it, which needn't be the lowest way. What is added can squeeze the spectators into the rest of a small cell, which can cost more than on a wide face at this coverage. Only a metal atom that is added, bare or in a complex, may bond to spectators, and not if one of its ligands is their like. Any other bond to one counts as another species, and so as another step. Whether such a layer would form, or last at a process's temperature, isn't tested here.", "the_layer_alone_in_rev-vdW-DF2": {"copies_by_their_bonds": {"C to 1 Ru (×2); C to 2 Ru; O to 2 Ru (×2)": 2}}, "known_errors": ["Against 9 binding energies of H, O and small molecules on Ru, Rh and Ir, derived from measurements, the mean absolute error was 0.33 eV (29% of the mean size) in rev-vdW-DF2, 0.49 (43%) in r²SCAN+rVV10, 0.33 (29%) in optB88-vdW and 0.29 (25%) in RPBE. In rev-vdW-DF2, all of them were too strong. RPBE's error is mostly that of NH₃ and two alkanes, which it binds too weakly or not at all. In rev-vdW-DF2, 7 differences between them of over 0.2 eV (0.61 on average) were 25% off, and 100% had the right sign. So rev-vdW-DF2 missed our pass mark (0.2 eV and 25%, with differences under 50% off and 85% right in sign). Trends between faces are barely tested. No measured case had a halogen, a precursor or a large ligand, or was on Mo or a compound.", "That check is of clean faces. Among spectators only two values were checked, water's binding among O on Ru and CO's barrier to burning among O on Rh (with 0.44 of a layer, against the measured 0.5), and the mean absolute error was 0.18 eV (20% of the mean size) in rev-vdW-DF2, 0.33 (37%) in r²SCAN+rVV10, 0.18 (21%) in optB88-vdW and 0.27 (30%) in RPBE. These are too few for a pass.", "A lower arrangement may exist. A fragment that is no step's reactant has seldom had such a start.", "Of 161 random states and tops on covered faces, a search twice as long from another seed found one lower by over 0.1 eV for 29 (18%), by 1.12 eV at most, and only a higher one for 25. It found one for 1 of the 2 that had none.", "In 14 random cases with no spin in the narrower cells, VASP's r²SCAN+rVV10 gave the saddles' heights over their two ends within 0.008 eV of this program's on average (1.0% of their mean size), and 0.04 eV at worst."], "search": "The learned potential PET-MAD relaxed 56 starts, and then 48 changes to the lowest. The starts brought the free molecule down onto the layer or into a hole in it, or took its poses from the clean face, so a lower form may lie behind a barrier. Another learned potential relaxed the lowest again. DFT relaxed 5 of the proposed structures.", "reaction": "N2O(g) → N2O*", "its_energy_eV": {"covered": {"rev-vdW-DF2": -1.2, "r²SCAN+rVV10": -1.41, "optB88-vdW": -1.18, "RPBE": -0.11, "range": "1.30 eV, 133% of their mean size (0.23 eV without RPBE)", "signs": "agree"}, "clean": {"rev-vdW-DF2": -1.25, "r²SCAN+rVV10": -1.47, "optB88-vdW": -1.22, "RPBE": -0.2}}, "rise_from_the_clean_face_eV": {"rev-vdW-DF2": 0.05, "r²SCAN+rVV10": 0.05, "optB88-vdW": 0.04, "RPBE": 0.1, "range": "0.06 eV, of values near zero (0.01 eV without RPBE)", "signs": "agree"}, "entrance": "PET-MAD pressed the molecule through the layer onto the slab and lifted it off in several ways, and DFT relaxed only the highest point of the lowest one or two, with the height of its centre held and springs that keep its bonds from stretching far, which can raise it. A point whose layer then moved by over 0.8 Å is passed over, so the easiest way in may be lower. It lay 5.8 Å from the slab, and at -0.13 eV against the free molecule in rev-vdW-DF2. So no clear barrier over the gas was seen, but the potential may hide one further in.", "in_rev-vdW-DF2": {"bonded": "N to 3 Ru; N to 1 Ru; O to 1 Ru", "bonded_on_the_clean_face": "N to 3 Ru; N to 1 Ru; O to 1 Ru", "bonds_to_the_slab_Å": {"N1–Ru(s)": [1.99, 2.08, 2.1], "N2–Ru(s)": [2.14], "O3–Ru(s)": [2.09]}, "own_bonds_Å": {"N1–N2": 1.38, "N2–O3": 1.37}, "bader_charge_e": -1.15, "bader_charges_e": {"N1": -0.62, "N2": 0.04, "O3": -0.57}, "work_function_eV": {"the_layer_alone": 5.59, "with_it": 5.7}, "wavenumbers_cm-1": "129 192 301 343 427 458 663 689 844", "to_the_nearest_spectators_Å": ["N2–F(l) 3.36", "O3–F(l) 4.51"], "structure_Å": "N1 0.00 0.00 1.19; N2 -0.35 1.13 1.89; O3 -1.70 1.32 1.90; Ru(s) -1.27 -0.85 -0.08; Ru(s) 1.54 -0.78 0.00; Ru(s) 0.19 1.61 -0.13; Ru(s) -2.49 1.55 -0.02; F(l) 1.98 3.48 2.46; F(l) -4.35 -2.12 3.15"}, "notes": ["Some of the clean face's values are from a cell of another width."], "doubts": ["Some of these results are doubtful; see the notes after them."], "notes_on_the_results": {"doubts": ["In rev-vdW-DF2 2 of 5 starts of N2O* on the clean face didn't stay as they were. The lowest of those became N2* + O*, 2.79 eV below the given state, which may be short-lived."]}, "run_times": ["a search for a fragment's layers with the learned potential PET-MAD (212 atoms): 6,185 s on 16 vCPUs (AMD EPYC).", "anneals by molecular dynamics, and relaxations with a learned potential, and not DFT (128 atoms): 89 s on one shared H100.", "relaxations with a learned potential, and not DFT, 2 runs (128 to 131 atoms): 2 to 3 s each on one shared H100.", "rev-vdW-DF2 relaxation of a slab in our DFT code, 9 runs (128 to 131 atoms): 179 to 620 s each on 16 vCPUs (AMD EPYC, Intel Xeon).", "a run of our DFT code that needed more memory (128 atoms): 363 s on 16 vCPUs (AMD EPYC).", "rev-vdW-DF2 single point on a slab in our DFT code, with a search for lower electronic states (128 atoms): 447 s on 32 vCPUs (AMD EPYC).", "a search for a fragment's poses with the learned potential PET-MAD (103 atoms): 631 s on 16 vCPUs (AMD EPYC).", "a search for a fragment's poses among spectators with the learned potential PET-MAD, 2 runs (131 atoms): 1,058 to 1,093 s each on 16 vCPUs (Intel Xeon).", "rev-vdW-DF2 single point on a slab in our DFT code, with a search for lower electronic states, 4 runs (128 to 131 atoms): 69 to 1,453 s each on 16 vCPUs (AMD EPYC, Intel Xeon).", "r²SCAN+rVV10 single point on a slab in our DFT code, with a search for lower electronic states, 3 runs (128 to 131 atoms): 539 to 574 s each on 16 vCPUs (AMD EPYC, Intel Xeon).", "optB88-vdW single point on a slab in our DFT code, with a search for lower electronic states, 3 runs (128 to 131 atoms): 141 to 198 s each on 16 vCPUs (AMD EPYC).", "RPBE single point on a slab in our DFT code, with a search for lower electronic states, 3 runs (128 to 131 atoms): 101 to 157 s each on 16 vCPUs (AMD EPYC, Intel Xeon).", "rev-vdW-DF2 force constants of an adsorbate by finite differences in our DFT code (131 atoms): 1,064 s on 16 vCPUs (Intel Xeon).", "rev-vdW-DF2 relaxation with a molecule's height held in our DFT code, with the learned potential PET-MAD choosing the steps, 2 runs (131 atoms): 224 to 276 s each on 16 vCPUs (AMD EPYC)."]}